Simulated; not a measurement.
{"formula": "Mn2TiSe3", "space_group": "Pm", "property": "electric field gradients and quadrupole couplings", "method": {"name": "r²SCAN+rVV10", "program": "dft", "known_error": "In our tests on 74 crystals, none a known magnet or with a U, 83 quadrupole couplings lay typically 10% from the measured ones, but small ones can be far off, and in four salts with nearly degenerate d orbitals Fe's Mössbauer splittings were mostly 1.6 to 3 times too large."}, "notes": ["The gradients are for atoms at rest. Vzz is the tensor's principal value of largest size. A coupling is the size of eQVzz/h, for the isotope's tabulated quadrupole moment Q (Stone, IAEA, INDC(NDS)-0833, 2021). A site's number counts its element's sites in the structure's order.", "The gradients are those of the magnetic state, whose order, uneven filling of the orbitals or slight distortion can give a site a gradient or an asymmetry that the structure's symmetry forbids. Where it makes a site's atoms differ, the largest is given. An NQR line leaves out the hyperfine field of that order, which would split it.", "The remaining notes are on the crystal's structure and ground state.", "Without a U, r²SCAN+rVV10 can turn an insulating sulfide or selenide with moments into a metal, as r²SCAN did GaV₄S₈ in our tests, though most such metals had no gap in HSE06 either.", "r²SCAN+rVV10 can give a metal moments that are too large, or that the real one lacks, and can choose the wrong order.", "r²SCAN's large moments on Mn made several metals' volumes over 5% too large in our tests."], "caution": "Some of these results are doubtful; see the notes after them.", "structure": {"cell": {"a": 6.855, "b": 3.703, "c": 9.629, "beta": 84.94}, "sites": [["Mn", "1a", 0, 0, 0], ["Mn", "1a", 0.3955, 0, 0.3792], ["Mn", "1b", 0.2217, 0.5, 0.8152], ["Mn", "1b", 0.8168, 0.5, 0.4263], ["Ti", "1a", 0.9466, 0, 0.6951], ["Ti", "1b", 0.2607, 0.5, 0.1143], ["Se", "1a", 0.0503, 0, 0.2546], ["Se", "1a", 0.3878, 0, 0.9377], ["Se", "1a", 0.6398, 0, 0.5754], ["Se", "1b", 0.5728, 0.5, 0.2367], ["Se", "1b", 0.8345, 0.5, 0.875], ["Se", "1b", 1.1621, 0.5, 0.5623]], "relaxed_in": "r²SCAN+rVV10", "starting_structure": "a calculated one from the Alexandria database"}, "values": {"sites": {"Mn1": {"Vzz_1e21_V_per_m2": 4.13, "asymmetry": 0.61, "Vzz_axis": "at 73° to its shortest bond (to Se)", "isotope": "55Mn", "quadrupole_coupling_size_MHz": 32.9, "highest_NQR_line_MHz": 9.3}, "Mn2": {"Vzz_1e21_V_per_m2": -1.57, "asymmetry": 0.13, "Vzz_axis": "along b", "isotope": "55Mn", "quadrupole_coupling_size_MHz": 12.6, "highest_NQR_line_MHz": 3.75}, "Mn3": {"Vzz_1e21_V_per_m2": 4.13, "asymmetry": 0.78, "Vzz_axis": "at 76° to its shortest bond (to Se)", "isotope": "55Mn", "quadrupole_coupling_size_MHz": 33.0, "highest_NQR_line_MHz": 9.05}, "Mn4": {"Vzz_1e21_V_per_m2": 1.18, "asymmetry": 0.62, "Vzz_axis": "along a", "isotope": "55Mn", "quadrupole_coupling_size_MHz": 9.42, "highest_NQR_line_MHz": 2.65}, "Ti1": {"Vzz_1e21_V_per_m2": -1.69, "asymmetry": 0.18, "isotope": "49Ti", "quadrupole_coupling_size_MHz": 10.1, "highest_NQR_line_MHz": 2.15}, "Ti2": {"Vzz_1e21_V_per_m2": -2.44, "asymmetry": 0.79, "isotope": "49Ti", "quadrupole_coupling_size_MHz": 14.6, "highest_NQR_line_MHz": 2.91}, "Se1": {"Vzz_1e21_V_per_m2": 3.83, "asymmetry": 0.63}, "Se2": {"Vzz_1e21_V_per_m2": 8.91, "asymmetry": 0.65}, "Se3": {"Vzz_1e21_V_per_m2": -3.27, "asymmetry": 0.05}, "Se4": {"Vzz_1e21_V_per_m2": -4.18, "asymmetry": 0.51}, "Se5": {"Vzz_1e21_V_per_m2": 8.23, "asymmetry": 0.89}, "Se6": {"Vzz_1e21_V_per_m2": 3.77, "asymmetry": 0.01}}}, "ground_state": {"method": "r²SCAN+rVV10", "program": "dft", "energy_above_hull_meV_per_atom": 154, "magnetic_order": "antiferromagnetic"}, "notes_on_the_results": {"notes": ["By Löwdin's projections, Mn1's d orbitals hold 5.64 electrons, and dxy + dx²−y² − (dxz + dyz)/2 − dz² is +0.07, with z along the axis of Vzz; Mn2's d orbitals hold 5.42 electrons, and dxy + dx²−y² − (dxz + dyz)/2 − dz² is −0.02, with z along the axis of Vzz; Mn3's d orbitals hold 5.61 electrons, and dxy + dx²−y² − (dxz + dyz)/2 − dz² is +0.06, with z along the axis of Vzz. These counts move charge from anions to cations, so they compare only between sites with like neighbours, and to about 0.03 electron. A positive imbalance makes Vzz more positive, but uneven p orbitals, which aren't counted, often outweigh it.", "At Ti1, Ti2, Se1, Se2, Se3, Se4, Se5 and Se6, a coarser mesh of k-points may change the gradient by up to a quarter, or by 0.04 × 10²¹ V/m² where it is small.", "Where the asymmetry is near 1, Vzz's sign and axis say little.", "The remaining notes are on the crystal's structure and ground state.", "The crystal's relaxation moved far from the starting structure.", "The crystal's strongest bonds, judged by their lengths, formed layers before its relaxation, and now form a three-dimensional network."]}, "run_times": {"this_property": ["r²SCAN+rVV10 single point with electric field gradients, 2 runs (24 atoms, spin-polarised): 3.2 min (192 k-points) and 11 min (420 k-points) on 16 vCPUs (AMD EPYC).", "r²SCAN+rVV10 single point (24 atoms, 180 k-points, spin-polarised): 3.9 min on 16 vCPUs (AMD EPYC).", "Together these used 4.8 vCPU-hours."]}}